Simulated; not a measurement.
{"formula": "ScCrI6", "space_group": "P-31m", "property": "relaxed structure and formation energy", "method": {"name": "r²SCAN+U+rVV10 (U = 1 eV on Cr)", "program": "our DFT code", "known_error": "On oxides and halides with a U in our tests, it missed measured formation enthalpies by 0.03 eV per atom and volumes by 2% on average. Its competing phases and elements may have used any of our builds. Put on one zero, their energies agreed within 0.13 meV per atom in nine of ten, but about one magnetic run in fifty ended in another state."}, "notes": ["A learned potential took the relaxation's first steps, and DFT finished it. No distortion of lower symmetry was looked for, except any that an order of spins or orbitals brings, so the crystal may be unstable against one.", "The values with spin–orbit coupling rest on a further run, with no atom moved and the spins started along c. All the others leave it out. In our tests on six compounds, our DFT code and VASP differed by 0.01 eV per atom on average in the coupling's effect on the formation energy.", "The hull is built from a list of measured and predicted phases of these elements, in the same method. Most of those were relaxed by a learned potential and then loosely by DFT, which in a few left the potential's cell as it was.", "The energies of the metals with a U, and of O₂, F₂ and Cl₂, each have a shift that is fitted to measured formation enthalpies.", "Our list of phases has no other structure of this formula, so none was compared.", "Its gap is called direct or indirect in the zone of the magnetic cell, which is twice as large as the crystal's primitive cell and folds its bands.", "In our tests on five chlorides and bromides, the gap in r²SCAN with a U was up to 1.5 eV too narrow.", "With spin–orbit coupling a gap in r²SCAN+U+rVV10 is usually too narrow, so it needn't be nearer the real one than the gap without.", "r²SCAN+U+rVV10 can choose the wrong magnetic order, or give one to a crystal that really has none."], "values": {"formation_energy_eV_per_atom": -0.961, "energy_above_hull_meV_per_atom": 40, "band_gap_eV": 1.18, "gap_is_direct": false, "least_direct_gap_eV": 1.23, "density_g_per_cm3": 4.77, "volume_Å3_per_atom": 37.34, "magnetic_order": "antiferromagnetic", "kind_of_order_is_decided_in_this_method": true, "net_moment_μB_per_formula_unit": 0.0, "formation_energy_with_spin_orbit_eV_per_atom": -0.947, "band_gap_with_spin_orbit_eV": 1.0, "dimensions_of_bonding": 1, "is_polar": false, "nearest_neighbours_Å": {"Cr–I": 2.76, "Sc–I": 2.86}, "neighbours": {"Sc": "6 I at 2.86 Å [ScI₆ octahedron, angles 85 to 95°]", "Cr": "6 I at 2.76 Å [CrI₆ octahedron]", "I": "1 Cr at 2.76 Å and 1 Sc at 2.86 Å (Cr–I–Sc 74°)"}, "shortest_distances_of_other_pairs_Å": {"Sc–Cr": 3.4}, "lowest_mixture_of_other_formulas": [{"formula": "CrI3", "space_group": "P3_112", "share_of_atoms": 0.5, "formation_energy_eV_per_atom": -0.566, "structure_is_from": "the Materials Project"}, {"formula": "ScI3", "space_group": "R-3", "share_of_atoms": 0.5, "formation_energy_eV_per_atom": -1.437, "structure_is_by_analogy": true}], "energy_above_that_mixture_meV_per_atom": 40}, "structure": {"cell": {"a": 7.124, "c": 6.798}, "sites": [["Sc", "1a", 0, 0, 0], ["Cr", "1b", 0, 0, 0.5], ["I", "6k", 0.3145, 0, 0.2625]], "relaxed_in": "r²SCAN+U+rVV10 (U = 1 eV on Cr)", "before_relaxation": {"source": "a calculated one from the Alexandria database", "space_group": "C2/m", "cell": {"a": 7.703, "b": 13.488, "c": 6.853, "beta": 90.63}, "sites": [["Sc", "2a", 0, 0, 0], ["Cr", "2c", 0, 0, 0.5], ["I", "4i", 0.2905, 0, 0.739], ["I", "8j", 0.1453, 0.1436, 0.2666]]}}, "notes_on_the_results": {"notes": ["The crystal's relaxation began in space group C2/m with 8 atoms in the primitive cell, and ended within 0.03 Å of the higher symmetry of space group P-31m.", "Through its 6 I, Sc shares faces with 2 Cr. Through its 6 I, Cr shares faces with 2 Sc.", "The strongest bonds, judged by their lengths, form chains, and the shortest contact between those is I–I at 4.17 Å.", "The formation energy is relative to hcp Sc (ferromagnetic in r²SCAN+rVV10, unlike the real metal; the moments lower that metal by about 40 meV per Sc atom), Cr's fitted energy and solid I₂.", "Occupations of the d shells' natural orbitals, out of 1 for each spin, with U = 1 eV on Cr: Cr, majority 0.99 × 2, 0.98, 0.52 × 2 and minority 0.24 × 2, 0.07, 0.06 × 2."]}, "run_times": {"relaxation_and_ground_state": ["The learned potential PET-OMat, first guess at the structure, which DFT may not use (8 atoms): 10 s on 4 vCPUs (AMD EPYC).", "Our DFT code, r²SCAN+U+rVV10 single point, 5 runs (spin-polarised): from 20 s (8 atoms, 40 k-points, light settings) to 59 s (16 atoms, 16 k-points, light settings) on 4 vCPUs (Intel Xeon), summing to 3.2 min.", "Our DFT code, r²SCAN+U+rVV10 single point, 8 runs (spin-polarised, light settings): from 9 s (16 atoms, 45 k-points) to 31 s (16 atoms, 48 k-points) on 16 vCPUs, summing to 2.0 min.", "Our DFT code, r²SCAN+U+rVV10 relaxation, 6 runs (spin-polarised): from 9 s (8 atoms, 32 k-points, 3 steps) to 43 s (16 atoms, 80 k-points, 2 steps) on 16 vCPUs (Intel Xeon), summing to 2.8 min.", "Our DFT code, r²SCAN+U+rVV10 single point with band energies, 4 runs (16 atoms, spin-polarised): from 22 s (12 k-points, bands at 12 k-points) to 2.1 min (80 k-points, bands at 62 k-points) on 16 vCPUs (Intel Xeon), summing to 5.2 min.", "Our DFT code, r²SCAN+U+rVV10+SOC single point with band energies, 2 runs (16 atoms, 12 k-points): 45 s (bands at 12 k-points) and 73 s (with a search for the band edges over many further k-points) on 16 vCPUs (Intel Xeon).", "Together these used 3.4 vCPU-hours."]}}